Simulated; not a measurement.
{"material": "amorphous SiO₂/largely crystalline HfO₂ with an oxide layer of 75% Rb and 25% U", "family": "dipole layers between amorphous silica and largely crystalline hafnia", "design": {"dopant": "Rb", "codopant": "U", "share": 25}, "added_cations_1e14_per_cm2": {"Rb": 5.44, "U": 1.81}, "method": "Learned potentials made this structure. NEP89 quenched the two films, and PET-MAD relaxed them, and then, with every mass set to 25 u, melted the middle of the stack at 5000 K, held it at 3200 K for 4.5 ps, cooled it to 1400 K in 9 ps and then to 100 K, and relaxed it. r²SCAN at 500 eV (PAW, Γ point, dipole correction) then relaxed it for up to 12 steps, towards 0.12 eV/Å. Atoms tagged 0 stayed where the potentials put them, and those tagged 2 moved as one body. The undoped stacks' and crystalline oxides' values were calculated beforehand in the DFT code, with the same PAW files. A threshold shift is the vacuum step of a blank, which is the same stack with a layer of HfO₂, less this stack's.", "check_against_measurements": "This method missed its check: for six elements, differences between mean shifts were 0.32 V off, where 0.25 was allowed and predicting no change gives 0.44. That supports a large change's direction, and not its size. The other quantities are unchecked. No measured shift was compared for Rb. No measured shift was compared for U.", "limits": "There is no silicon channel, gate metal or fixed charge, and the layer was put at the interface by hand. The potentials have no explicit long-range electrostatics. PET-MAD's energies favour large dipoles more than r²SCAN's do, so it probably exaggerates differences between layers. The slab's free faces can set its gap. The melt's height is fixed by an assumed volume for each oxide, which the added thickness mostly repeats.", "note": "This is one small glass. Its step scatters from glass to glass by 0.6 to 1.2 V, depending on the layer, so only the mean of many is a prediction. A state's shares are as the DFT code divides it among the atoms, and another division would give other shares.", "zero_of_the_shifts": "The blank only adds HfO₂ to HfO₂, which should shift nothing, yet its vacuum step lies 0.26 ± 0.05 V from that of the stack with no layer, for an unknown cause. So the zero of these shifts is unsure by about that much, and those from the blank were mostly more negative than the measured ones.", "threshold_shift_of_all_cells_V": {"mean": -1.321, "standard_error": 0.109, "cells": 113, "mean_from_the_stack_with_no_layer": -1.048}, "r2SCAN": {"vacuum_step_hafnia_less_silica_eV": -0.765, "slab_gap_eV": 2.026, "highest_filled_state_shares": {"O": 0.93, "Si": 0.05, "Hf": 0.0, "Rb": 0.02, "U": 0.01}, "lowest_empty_state_shares": {"O": 0.1, "Si": 0.0, "Hf": 0.0, "Rb": 0.0, "U": 0.89}, "threshold_shift_V": -0.008, "largest_force_left_eV_per_angstrom": 0.265, "dopants": {"Rb": {"effective_coordination_number": 6.73, "oxygen_bond_angstrom": 2.945, "share_of_its_oxygens_on_Si": 0.55, "share_of_its_oxygens_on_Hf": 0.39}, "U": {"effective_coordination_number": 4.71, "oxygen_bond_angstrom": 2.034, "share_of_its_oxygens_on_Si": 0.08, "share_of_its_oxygens_on_Hf": 0.75}}, "Si_O_Si_bridges": 47, "oxygens_on_one_Si": 3, "O_O_bonds": 0}, "structure_from_the_learned_potentials": {"cell_angstrom": [10.5, 10.5, 30.0], "elements": "O O O O O O Si O O O O Si O Si O O O O O O Si Si O O O Si O O Si Si O O Si O O O Si Si O O O Si O Si O Si O O O O O Si Si Si O O Si Si O Si O Si O Si O O O Si O O O Si O O O Hf O O O Hf Hf Hf O O O Hf Hf O O O O O O O O O O O Hf O O Hf O Hf O Hf O O Hf Hf O O Hf O O Hf Hf Hf O O O O O Hf Hf Hf O O O O O O Hf O O O Hf Hf O O Hf Hf O O O O O O Rb Rb O Rb Rb Rb O Rb U U O O O", "tags": "10001101011011010100010001101011110100110100101110011000110110110010001012112222121121221212222111111221211221212112211222212111121221121112221211111111111111111", "positions_angstrom": [[0.104, 5.539, 12.632], [0.661, 9.747, 8.356], [6.392, 0.08, 6.091], [7.056, 6.276, 7.98], [9.143, 1.018, 11.847], [6.63, 4.468, 9.937], [3.548, 4.322, 8.602], [1.131, 1.495, 17.153], [1.014, 5.761, 5.733], [1.786, 9.35, 11.013], [7.743, 9.574, 13.875], [2.032, 4.522, 6.032], [5.949, 8.022, 12.919], [6.524, 9.489, 10.125], [0.21, 8.219, 6.238], [8.61, 2.127, 9.637], [8.786, 9.761, 7.08], [3.59, 5.406, 9.771], [6.623, 9.384, 8.505], [3.448, 2.837, 9.25], [7.683, 5.137, 8.911], [4.59, 8.25, 12.033], [4.848, 4.446, 7.633], [6.923, 8.059, 6.155], [3.56, 4.6, 5.38], [10.284, 6.084, 9.673], [4.904, 4.236, 11.793], [0.083, 6.417, 8.144], [1.551, 10.217, 9.701], [8.781, 2.547, 8.105], [7.624, 8.785, 11.078], [2.451, 4.558, 12.038], [1.814, 9.411, 12.979], [3.522, 9.21, 12.821], [0.452, 0.403, 5.977], [0.41, 2.926, 12.147], [10.4, 6.648, 6.534], [6.131, 1.59, 6.658], [0.601, 4.748, 10.164], [8.812, 7.42, 12.849], [1.228, 3.154, 5.583], [0.868, 4.423, 11.733], [7.602, 1.926, 7.217], [0.953, 1.858, 6.544], [0.083, 7.282, 10.699], [5.069, 4.354, 6.026], [8.723, 5.832, 9.912], [5.058, 8.954, 10.631], [7.085, 2.715, 11.792], [2.431, 1.623, 7.153], [10.278, 2.245, 7.598], [0.248, 1.341, 11.728], [7.882, 1.587, 10.972], [3.51, 1.493, 8.345], [5.62, 2.829, 5.706], [5.017, 1.381, 7.812], [7.573, 8.51, 12.729], [6.565, 4.274, 11.594], [8.871, 6.285, 6.048], [3.742, 5.272, 11.37], [0.818, 1.112, 10.231], [7.275, 6.494, 6.389], [7.154, 5.227, 12.657], [10.301, 7.137, 12.296], [2.263, 4.556, 7.644], [8.531, 4.134, 7.973], [6.692, 0.567, 10.533], [10.399, 9.663, 6.91], [6.222, 5.468, 5.634], [3.064, 0.186, 9.155], [0.874, 8.066, 13.017], [7.186, 9.444, 6.97], [7.149, 1.251, 17.418], [4.09, 10.236, 24.608], [4.289, 1.218, 17.267], [9.358, 7.87, 20.505], [9.327, 2.59, 22.606], [7.587, 7.796, 24.562], [7.593, 10.239, 24.611], [5.838, 3.837, 24.19], [5.876, 3.024, 20.583], [7.589, 1.179, 23.085], [7.621, 4.074, 20.444], [7.656, 1.552, 20.944], [4.088, 2.543, 24.558], [0.699, 0.273, 18.829], [4.093, 6.424, 23.084], [9.34, 0.06, 22.797], [0.575, 9.164, 20.225], [4.087, 4.987, 24.616], [0.596, 1.516, 20.878], [2.333, 2.583, 22.605], [0.593, 4.983, 24.62], [9.335, 7.837, 22.605], [5.842, 0.06, 22.793], [6.236, 6.551, 18.807], [2.005, 3.973, 18.726], [1.848, 9.524, 14.7], [2.155, 2.987, 20.577], [5.886, 9.366, 18.723], [8.169, 9.237, 19.846], [5.842, 9.088, 24.183], [5.836, 2.587, 22.602], [5.738, 7.726, 20.308], [7.588, 4.988, 24.62], [9.374, 2.746, 20.391], [0.299, 7.007, 16.004], [0.583, 2.541, 24.561], [9.337, 3.838, 24.195], [4.19, 10.424, 18.922], [5.841, 5.308, 22.8], [2.629, 1.423, 19.328], [7.59, 6.427, 23.09], [4.072, 6.706, 20.885], [3.981, 9.184, 20.516], [2.344, 9.085, 24.183], [0.594, 6.421, 23.088], [7.352, 0.402, 19.232], [0.075, 9.423, 17.356], [2.349, 7.832, 22.598], [7.582, 2.545, 24.563], [4.097, 7.794, 24.556], [9.341, 5.311, 22.808], [2.313, 7.967, 20.284], [4.09, 1.174, 23.083], [0.508, 5.373, 19.23], [0.636, 6.655, 20.935], [2.48, 9.451, 18.373], [0.479, 4.097, 20.837], [0.598, 7.792, 24.555], [5.45, 1.184, 19.923], [2.341, 5.305, 22.798], [9.341, 9.09, 24.188], [3.978, 3.65, 16.342], [9.273, 6.556, 18.916], [0.591, 10.232, 24.614], [7.648, 5.164, 18.692], [2.718, 2.536, 17.47], [7.562, 6.883, 21.036], [2.338, 0.057, 22.794], [0.589, 1.173, 23.088], [2.339, 3.837, 24.19], [6.159, 2.351, 14.965], [5.842, 7.836, 22.598], [4.025, 3.541, 20.854], [7.313, 4.596, 16.794], [5.825, 3.585, 18.596], [3.35, 7.652, 16.132], [5.144, 9.934, 15.122], [8.173, 8.16, 16.647], [9.344, 1.151, 19.03], [9.723, 0.643, 15.107], [4.937, 5.725, 14.628], [8.924, 4.717, 14.594], [3.924, 6.771, 11.921], [4.131, 1.518, 11.846], [5.93, 2.845, 16.732], [1.627, 8.262, 16.55], [1.09, 0.463, 12.81], [1.782, 6.888, 18.631], [9.524, 4.007, 18.728]]}, "structure_after_r2SCAN": {"cell_angstrom": [10.5, 10.5, 30.0], "elements": "O O O O O O Si O O O O Si O Si O O O O O O Si Si O O O Si O O Si Si O O Si O O O Si Si O O O Si O Si O Si O O O O O Si Si Si O O Si Si O Si O Si O Si O O O Si O O O Si O O O Hf O O O Hf Hf Hf O O O Hf Hf O O O O O O O O O O O Hf O O Hf O Hf O Hf O O Hf Hf O O Hf O O Hf Hf Hf O O O O O Hf Hf Hf O O O O O O Hf O O O Hf Hf O O Hf Hf O O O O O O Rb Rb O Rb Rb Rb O Rb U U O O O", "tags": "10001101011011010100010001101011110100110100101110011000110110110010001012112222121121221212222111111221211221212112211222212111121221121112221211111111111111111", "positions_angstrom": [[0.21, 5.572, 12.623], [0.661, 9.747, 8.356], [6.392, 0.08, 6.091], [7.056, 6.276, 7.98], [9.155, 1.019, 11.826], [6.638, 4.48, 9.94], [3.548, 4.322, 8.602], [0.964, 1.514, 16.486], [1.014, 5.761, 5.733], [1.735, 9.357, 10.991], [7.664, 9.591, 13.65], [2.032, 4.522, 6.032], [5.964, 7.923, 12.762], [6.524, 9.458, 10.097], [0.21, 8.219, 6.238], [8.601, 2.094, 9.623], [8.786, 9.761, 7.08], [3.631, 5.404, 9.767], [6.623, 9.384, 8.505], [3.448, 2.837, 9.25], [7.683, 5.137, 8.911], [4.58, 8.228, 11.935], [4.848, 4.446, 7.633], [6.923, 8.059, 6.155], [3.56, 4.6, 5.38], [10.287, 6.095, 9.671], [4.999, 4.363, 11.857], [0.083, 6.417, 8.144], [1.545, 10.246, 9.676], [8.781, 2.547, 8.105], [7.657, 8.679, 10.942], [2.504, 4.472, 11.982], [1.851, 9.461, 12.837], [3.559, 9.25, 12.678], [0.452, 0.403, 5.977], [0.381, 2.958, 12.111], [10.4, 6.648, 6.534], [6.131, 1.59, 6.658], [0.623, 4.771, 10.146], [8.852, 7.435, 12.827], [1.228, 3.154, 5.583], [0.912, 4.431, 11.702], [7.602, 1.926, 7.217], [0.953, 1.858, 6.544], [0.102, 7.3, 10.689], [5.069, 4.354, 6.026], [8.731, 5.84, 9.903], [5.061, 8.891, 10.531], [7.067, 2.699, 11.738], [2.431, 1.623, 7.153], [10.278, 2.245, 7.598], [0.248, 1.376, 11.683], [7.873, 1.563, 10.961], [3.51, 1.493, 8.345], [5.62, 2.829, 5.706], [5.017, 1.381, 7.812], [7.572, 8.453, 12.577], [6.651, 4.286, 11.602], [8.871, 6.285, 6.048], [3.772, 5.274, 11.367], [0.815, 1.143, 10.185], [7.275, 6.494, 6.389], [7.385, 5.165, 12.634], [10.344, 7.147, 12.285], [2.263, 4.556, 7.644], [8.531, 4.134, 7.973], [6.701, 0.505, 10.577], [10.399, 9.663, 6.91], [6.222, 5.468, 5.634], [3.064, 0.186, 9.155], [0.89, 8.101, 13.045], [7.186, 9.444, 6.97], [7.014, 1.34, 16.753], [3.986, 10.355, 23.875], [4.174, 1.306, 16.63], [9.237, 7.964, 19.81], [9.222, 2.709, 21.874], [7.482, 7.915, 23.83], [7.488, 10.358, 23.878], [5.733, 3.956, 23.458], [5.751, 3.161, 19.871], [7.484, 1.298, 22.352], [7.524, 4.179, 19.75], [7.556, 1.684, 20.217], [3.983, 2.662, 23.825], [0.597, 0.354, 18.228], [3.988, 6.542, 22.352], [9.235, 0.178, 22.064], [0.39, 9.288, 19.563], [3.982, 5.106, 23.883], [0.482, 1.651, 20.113], [2.228, 2.702, 21.872], [0.488, 5.102, 23.887], [9.23, 7.956, 21.872], [5.737, 0.179, 22.06], [6.167, 6.722, 18.03], [1.887, 4.062, 17.917], [1.956, 9.607, 14.545], [2.014, 3.18, 19.832], [5.725, 9.495, 17.977], [7.795, 9.28, 19.405], [5.737, 9.208, 23.45], [5.731, 2.706, 21.869], [5.744, 7.886, 19.569], [7.483, 5.107, 23.887], [9.266, 2.898, 19.615], [0.347, 6.41, 16.234], [0.478, 2.66, 23.828], [9.232, 3.957, 23.462], [4.05, 10.548, 18.326], [5.736, 5.427, 22.068], [2.504, 1.549, 18.639], [7.485, 6.546, 22.357], [4.007, 6.886, 20.167], [3.9, 9.396, 19.943], [2.239, 9.204, 23.45], [0.489, 6.54, 22.355], [7.224, 0.478, 18.588], [-0.003, 9.289, 16.757], [2.244, 7.951, 21.865], [7.477, 2.664, 23.83], [3.992, 7.913, 23.823], [9.236, 5.43, 22.075], [2.277, 8.099, 19.696], [3.985, 1.293, 22.35], [0.409, 5.591, 18.251], [0.508, 6.783, 20.181], [2.36, 9.524, 17.794], [0.333, 4.25, 19.975], [0.493, 7.91, 23.822], [5.346, 1.31, 19.248], [2.236, 5.424, 22.065], [9.236, 9.209, 23.455], [3.845, 3.624, 15.573], [9.085, 6.665, 18.258], [0.486, 10.351, 23.881], [7.502, 5.232, 17.993], [2.552, 2.57, 16.744], [7.447, 6.907, 20.315], [2.233, 0.176, 22.061], [0.484, 1.292, 22.355], [2.234, 3.956, 23.458], [5.962, 2.205, 14.337], [5.738, 7.955, 21.865], [3.9, 3.7, 20.11], [7.169, 4.644, 16.086], [5.717, 3.732, 17.896], [3.118, 7.409, 15.543], [5.166, 9.776, 14.995], [8.192, 7.896, 15.912], [9.21, 1.146, 18.323], [9.315, 0.776, 14.882], [5.139, 5.898, 14.535], [9.329, 4.364, 14.62], [3.824, 6.795, 11.885], [4.194, 1.667, 12.089], [5.778, 2.876, 16.051], [1.53, 8.158, 16.091], [1.116, 0.508, 12.736], [1.924, 6.992, 18.082], [9.354, 4.084, 17.905]]}, "run_times": ["melt and quench of 2 cells with the learned potential PET-MAD, 64 runs (161 atoms): 2,244 to 7,553 s each on 4 vCPUs (AMD EPYC, Intel Xeon).", "r²SCAN relaxation, 122 runs (161 atoms): 326 to 2,683 s each on 16 vCPUs (AMD EPYC, Intel Xeon).", "HSE06 single point, 2 runs (161 atoms): 611 to 837 s each on 16 vCPUs (AMD EPYC)."]}